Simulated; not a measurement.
{"formula": "AgMg2AlSe4", "space_group": "I-42m", "property": "lattice thermal conductivity", "of": {"temperature_K": 600}, "method": {"name": "the phonons' Boltzmann equation with three-phonon, four-phonon and isotope scattering, and wave-like tunnelling between branches, on forces from r²SCAN+rVV10", "program": "The DFT code, phono3py 4.13 and FourPhonon 1.3, with our own scripts for the force constants", "known_error": "In our tests near 300 K, some in PBEsol, crystals that were too anharmonic for this method or had imaginary modes came out at 0.3 to 4 times the measured value."}, "notes": ["The crystal is taken as perfectly ordered, and any mixing of its elements on one kind of site, as in a solid solution, would usually lower the conductivity, and greatly if their masses differ widely.", "Wavevectors q are in the reciprocal axes of the conventional cell.", "The remaining notes are on the crystal's structure and ground state.", "r²SCAN+rVV10 puts Cu's and Ag's filled d levels too high, so such a compound's gap is typically 0.6 to 1.1 eV too narrow, and can close."], "caution": "Some of these results are doubtful; see the notes after them.", "values": {"conductivity_W_per_m_K": null}, "structure": {"cell": {"a": 5.972, "c": 11.287}, "sites": [["Ag", "2a", 0, 0, 0], ["Mg", "4d", 0, 0.5, 0.25], ["Al", "2b", 0, 0, 0.5], ["Se", "8i", 0.2305, 0.2305, 0.3775]], "relaxed_in": "r²SCAN+rVV10", "starting_structure": "a calculated one from the Alexandria database"}, "ground_state": {"method": "r²SCAN+rVV10", "program": "dft", "energy_above_hull_meV_per_atom": 10, "magnetic_order": "none"}, "notes_on_the_results": {"notes": ["The conductivity isn't settled, since in displacements as large as thermal motion's at 600 K the cubic forces are 30.2% of the harmonic ones, and we trust force constants of the lattice at rest only up to 30%. Its phonons' widths are on average 5.1% of their frequencies. The fitted force constants give no imaginary phonon.", "The solution itself came to 1.11 W/(m K), as a mean over directions. That and the figures below may be far off, and count as no values. In our tests, crystals that were too anharmonic mostly came out at 0.4 to 0.9 times their measured conductivities, but CuI at 4 times. The force constants were fitted to the forces in 140 randomly displaced supercells, with Born charges found by perturbation theory with r²SCAN.", "By direction, the solution came to 1.11 W/(m K) in the plane of a and b, and 1.12 along c.", "The heat capacity is 1.61 MJ/(m³ K). In displacements as large as classical thermal motion's, the cubic forces are 30% of the harmonic ones. The strongest bonds set that figure, which says little of a loosely held atom. Over all the modes, most of which carry little heat, the phonons' widths are on average 5.1% of their frequencies, and would be 2.7% without four-phonon scattering. Four-phonon collisions make 40% of the scattering of those that carry the heat.", "Half of the heat is carried by phonons below 25 cm⁻¹, and nine tenths below 104, in a spectrum that reaches 385 and whose widest gap runs from 205 to 268. Half is carried by free paths of over 21 nm, in modes that hold 0.50% of the heat capacity. Half is carried by phonons that are faster than 1.9 km/s, and half by those that live longer than 11 ps. These medians follow whichever modes still carry the heat, so more scattering can raise them.", "By frequency, in steps of 20 cm⁻¹ from zero, the shares of the heat are 32, 31, 7, 9, 9, 6 and 1%, with 4% above 140. By branch, counted from the lowest at each wavevector, the first 6 carry 29, 26, 10, 5, 5 and 5%, and the other 18 together 20%.", "These are the 8 modes with the largest shares of the heat on this mesh of 1,210 wavevectors, each with its number of equivalent wavevectors, its frequency, speed and lifetime, and their joint share: branch 1 at q = (1/11, 0, 0), ×4, 11 cm⁻¹, 2.2 km/s, 130 ps, 7.5%; branch 2 at q = (1/11, 0, 0), ×4, 12 cm⁻¹, 2.2 km/s, 94 ps, 5.7%; branch 1 at q = (1/11, 0, 1/5), ×8, 12 cm⁻¹, 1.6 km/s, 62 ps, 3.6%; branch 3 at q = (1/11, 0, 0), ×4, 21 cm⁻¹, 4.0 km/s, 18 ps, 3.4%; branch 2 at q = (1/11, 0, 1/5), ×8, 20 cm⁻¹, 2.3 km/s, 26 ps, 3.1%; branch 1 at q = (0, 0, 1/5), ×2, 14 cm⁻¹, 2.2 km/s, 72 ps, 2.7%; branch 2 at q = (0, 0, 1/5), ×2, 14 cm⁻¹, 2.2 km/s, 72 ps, 2.7%; branch 2 at q = (1/11, 1/11, 0), ×4, 19 cm⁻¹, 2.4 km/s, 42 ps, 2.6%. The modes nearest Γ also stand for the longer waves that the mesh misses, so their shares, and those of the lowest frequencies, depend on the mesh. The four-phonon rates are sampled at random, so the lifetime and share of a mode that is scattered mostly that way can be far off.", "It would be 67% higher without four-phonon scattering, 1% higher with one isotope of each element, and the same by relaxation times, which treat every collision as resisting the flow. Tunnelling between modes gives 15% of it, or 0.16 W/(m K), which is left out of the shares of the heat above. Our own correction for the longest sound waves, which phono3py's mesh samples poorly, gives 13% of the conductivity. In grains of 100 nm, whose walls scatter every phonon, it is 0.83 W/(m K), or 75% as much. Of the heat in those grains, tunnelling aside, half is carried below 45 cm⁻¹ and nine tenths below 112, and the lowest three branches carry 51%. With the bulk crystal's tunnelling, the conductivity within such a grain is 0.82 W/(m K) along a, 0.82 along b and 0.84 along c. Tunnelling isn't calculated again for the mean values without four-phonon scattering, with one isotope of each element and in grains, but is held at 0.16 W/(m K).", "By the fitted force constants, the lowest optical mode at Γ is 45 cm⁻¹, moving the atoms mostly perpendicular to c, with 47% of its kinetic energy on Se, 42% on Ag and 11% on Mg; and the lowest mode of the waves that double the cell, at q = (1/2, 1/2, 0), is 36 cm⁻¹, moving the atoms mostly perpendicular to c, with 61% of its kinetic energy on Ag and 36% on Se. Under 40 cm⁻¹ the fit can be off by tens of cm⁻¹, and can hide a weak instability.", "At 600 K its phonons are strongly damped. Heat then also shifts their frequencies, which is left out, and can change the value by a third or more.", "A separate calculation of its harmonic spectrum, by frozen waves, found no imaginary mode at its own wavevectors."]}, "run_times": {"this_property": ["Drawing of randomly displaced supercells: 1 s on 4 vCPUs (AMD EPYC).", "r²SCAN+rVV10 single point, 116 runs: from 9 s (32 atoms, 2×2×2 k-mesh) to 24 s (24 atoms, 32 k-points) on 16 vCPUs (AMD EPYC), summing to 25 min.", "r²SCAN+rVV10 single point, 28 runs (24 atoms): from 16 s (9 k-points) to 29 s (12 k-points) on 4 vCPUs, summing to 10 min.", "r²SCAN DFPT permittivity and Born charges with their ground state (8 atoms, 75 k-points, further k-points of its own for the field's response): 30 s on 4 vCPUs (Intel Xeon Platinum 8488C).", "phono3py and FourPhonon, phonon Boltzmann transport with three-phonon scattering and randomly sampled four-phonon processes, after a fit of force constants to given forces (8 atoms, 1,210 three-phonon q-points): 2.6 min on 16 vCPUs (Intel Xeon).", "Together these used 8.0 vCPU-hours."]}}